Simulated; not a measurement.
{"formula": "Cs2MoI6", "space_group": "Fm-3m", "property": "magnetic ground state among collinear orders", "method": {"name": "r²SCAN+U+rVV10 (U = 2.7 eV on Mo)", "program": "dft", "known_error": "On oxides and halides with a U in our tests, it told rightly whether a magnet has a net moment or is an antiferromagnet in 158 of 184, missed measured ordered moments by 0.3 μB on average, and gave an order to 10 of 11 that really have none. Its competing phases and elements may have used any of our builds. Put on one zero, their energies agreed within 0.13 meV per atom in nine of ten, but about one magnetic run in fifty ended in another state."}, "notes": ["The moments are spins alone, and a site's is that within a sphere whose radius is about 0.4 of its atom's shortest bond. That holds only a third to three quarters of a 4d or 5d ion's spin.", "The values with spin–orbit coupling rest on a further run, with no atom moved and the spins started along c. All the others leave it out."], "caution": "Some of these results are doubtful; see the notes after them.", "values": {"magnetic_order": "antiferromagnetic", "kind_of_order_is_decided_in_this_method": true, "net_moment_μB_per_formula_unit": 0.0, "site_moments_μB": {"Mo": [2.51, -2.51]}, "with_spin_orbit": {"sizes_of_spin_moments_μB": {"Mo": 2.5}}, "without_it_on_the_same_k_points": {"sizes_of_spin_moments_μB": {"Mo": 2.5}}, "list_of_orders": [{"order": "the ground state's order (spins opposed in 2/3 of the Mo–Mo pairs at 8.08 Å)", "energy_meV_per_magnetic_atom": -3.4}, {"order": "spins opposed in half of the Mo–Mo pairs at 8.08 Å", "energy_meV_per_magnetic_atom": -1.4}, {"order": "parallel spins", "energy_meV_per_magnetic_atom": 0}, {"order": "no moments", "energy_meV_per_magnetic_atom": 2183}]}, "structure": {"cell": {"a": 11.433}, "sites": [["Cs", "8c", 0.25, 0.25, 0.25], ["Mo", "4a", 0, 0, 0], ["I", "24e", 0.2468, 0, 0]], "relaxed_in": "r²SCAN+U+rVV10 (U = 2.7 eV on Mo)", "starting_structure": "a calculated one, made by putting other elements into a structure from the Materials Project or the Crystallography Open Database and relaxing it with the learned potential PET-OMat"}, "ground_state": {"method": "r²SCAN+U+rVV10", "program": "dft", "energy_above_hull_meV_per_atom": 48}, "notes_on_the_results": {"notes": ["By their coarse meshes of k-points, the list's energies can be several meV off.", "Spins are opposed in 2/3 of the Mo–Mo pairs at 8.08 Å and in none at 11.43 Å. The spins form alternating (100) layers, 5.7 Å apart. With its spins parallel, the net moment is 2.97 μB per formula unit, which counts the spin outside the spheres too.", "This is the lowest state found from eight collinear starts. The list's distances and energies, per Mo, are from rougher runs with fewer k-points, on the structure relaxed from parallel spins. With the full k-points, and relaxed only where that promised a gain, this state lies 5.8 meV per Mo below parallel spins. Relaxing this order promised next to no gain, so its structure is the one to which the parallel start relaxed.", "The electrons with a U may settle in several states, and this is the lowest that a search found in this cell.", "The crystal comes out as a metal with its U, which suits insulators: a U favours moments, and an order of charges or orbitals that would open a gap can be missed.", "Spin–orbit coupling takes the ground state's density of states at the Fermi level from 1.16 to 0.84 per eV per atom. So large a change may come from a sharp peak, and is then unreliable."]}}